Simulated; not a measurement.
{"formula": "LiUO2(PO4)", "space_group": "P-1", "property": "relaxed structure and formation energy", "method": {"name": "r²SCAN", "program": "dft", "known_error": "On compounds of Pa to Cm in our tests, with or without rVV10, it missed over 50 measured formation enthalpies by 0.07 to 0.08 eV per atom and 147 volumes by 2.2% on average. Its competing phases and elements may have used any of our builds. Put on one zero, their energies agreed within 0.13 meV per atom in nine of ten, but about one magnetic run in fifty ended in another state."}, "notes": ["A learned potential took the relaxation's first steps, and DFT finished it. No distortion of lower symmetry was looked for, except any that an order of spins or orbitals brings, so the crystal may be unstable against one.", "The values with spin–orbit coupling rest on a further run, with no atom moved. All the others leave it out. With Pa to Cm we haven't tested the coupling's effect on the formation energy against measurement, and it can differ much between functionals and between programs.", "The hull is built from a list of measured and predicted phases of these elements, in the same method. Most of those were relaxed by a learned potential and then loosely by DFT, which in a few left the potential's cell as it was.", "In our tests the cohesive energies of Th to Cm missed by up to 1 eV per atom.", "A label such as U1 counts that element's sites, in the structure's order.", "A crystal with this formula and space group has been made, but this one began from another, predicted structure, and needn't have the same arrangement of atoms.", "The formation energy is relative to bcc Li, α-U, black P (measured enthalpies usually start from red P or else from white P, which lies higher) and O₂ molecules.", "Uranium has no stable isotope, so this crystal is radioactive.", "Where empty 5f levels set the gap, that in r²SCAN can be far narrower than a hybrid functional's, and we haven't tested it against measurement.", "With spin–orbit coupling a gap in r²SCAN is usually too narrow, so it needn't be nearer the real one than the gap without."], "structure": {"cell": {"a": 5.331, "b": 5.445, "c": 9.39, "alpha": 78.51, "beta": 86.09, "gamma": 83.22}, "sites": [["Li", "2i", 0.002, 0.6242, 0.7443], ["U", "1a", 0, 0, 0], ["U", "1h", 0.5, 0.5, 0.5], ["P", "2i", 0.4852, 0.1133, 0.2371], ["O", "2i", -0.0118, 0.2955, 0.8733], ["O", "2i", 0.1885, 0.6206, 0.5576], ["O", "2i", 0.2581, 0.8087, 0.8319], ["O", "2i", 0.3016, 0.1255, 0.1153], ["O", "2i", 0.3578, 0.3003, 0.3307], ["O", "2i", 0.4766, 0.1528, 0.6725]], "relaxed_in": "r²SCAN", "before_relaxation": {"source": "a guess, made by putting other elements into another crystal's structure, and relaxing or resizing it with learned potentials", "space_group": "P-1", "cell": {"a": 5.352, "b": 5.439, "c": 9.382, "alpha": 78.97, "beta": 85.4, "gamma": 84.01}, "sites": [["Li", "2i", 0.0029, 0.6257, 0.75], ["U", "1a", 0, 0, 0], ["U", "1h", 0.5, 0.5, 0.5], ["P", "2i", 0.4806, 0.1133, 0.2397], ["O", "2i", 0.0005, 0.3021, 0.8777], ["O", "2i", 0.1887, 0.6108, 0.567], ["O", "2i", 0.264, 0.812, 0.8342], ["O", "2i", 0.2962, 0.1128, 0.1222], ["O", "2i", 0.3571, 0.3097, 0.3281], ["O", "2i", 0.4856, 0.1445, 0.6637]]}}, "values": {"formation_energy_eV_per_atom": -2.86, "energy_above_hull_meV_per_atom": 0, "cohesive_energy_eV_per_atom": 5.91, "band_gap_eV": 2.38, "gap_is_direct": false, "least_direct_gap_eV": 2.41, "density_g_per_cm3": 4.66, "volume_Å3_per_atom": 14.72, "magnetic_order": "none", "formation_energy_with_spin_orbit_eV_per_atom": -2.874, "band_gap_with_spin_orbit_eV": 2.18, "least_direct_gap_with_spin_orbit_eV": 2.2, "dimensions_of_bonding": 3, "is_polar": false, "nearest_neighbours_Å": {"P–O": 1.53, "U–O": 1.8, "Li–O": 1.96}, "neighbours": {"Li": "5 O (4 at 1.96 to 2.09 and 1 at 2.47 Å) [distorted LiO₅ square pyramid]", "U1 and U2": "6 O (2 at 1.80 and 4 at 2.24 to 2.34 Å, the nearest two 180° apart) [UO₆ octahedron, uneven bonds, angles 81 to 99°]", "P": "4 O (1 at 1.53 and 3 at 1.54 Å)", "O1 and O2": "1 U at 1.80 Å and 1 Li at 1.96 Å", "O3 and O5": "1 P at 1.54 Å, 1 Li at 2.06 to 2.09 Å and 1 U at 2.31 to 2.34 Å", "O4": "1 P at 1.54 Å, 1 U at 2.24 Å and 1 Li at 2.47 Å", "O6": "1 P at 1.53 Å and 1 U at 2.24 Å"}, "shortest_distances_of_other_pairs_Å": {"Li–U": 3.45}, "lowest_mixture_of_other_formulas": [{"formula": "Li(UO2)4(PO4)3", "space_group": "P2_1/c", "share_of_atoms": 0.778, "formation_energy_eV_per_atom": -2.929}, {"formula": "Li3PO4", "space_group": "Pmn2_1", "share_of_atoms": 0.222, "formation_energy_eV_per_atom": -2.588, "structure_is_from": "the Materials Project"}], "energy_above_that_mixture_meV_per_atom": -7}, "notes_on_the_results": {"notes": ["Through its 5 O, Li shares edges with 1 U and 1 P, and corners with 3 U and 1 P. Through its 6 O, U1 shares edges with 2 Li, and corners with 2 Li and 4 P. Through its 6 O, U2 shares corners with 4 Li and 4 P. Through its 4 O, P shares an edge with 1 Li, and corners with 1 Li and 4 U.", "Another structure of this formula, one from the Materials Project in space group P-1 too but 11% smaller in volume, lies 6 meV per atom above the crystal.", "No moments survive from a start with parallel spins.", "The band gap is indirect, from the zone-boundary point k = (0.5, 0.5, 0) to the zone-boundary point k = (0, 0.5, 0.5). The least direct gap lies at the zone-boundary point k = (0.5, 0.5, 0). Here k is in the reciprocal axes of the conventional cell."]}, "run_times": {"relaxation_and_ground_state": ["The learned potential PET-OMat, first guess at the structure, which DFT may not use (18 atoms): 14 s on 4 vCPUs (AMD EPYC).", "r²SCAN single point, 2 runs (18 atoms): 17 s (40 k-points, spin-polarised) and 19 s (160 k-points) on 16 vCPUs (Intel Xeon).", "r²SCAN single point (18 atoms, 32 k-points): 18 s on 4 vCPUs (Intel Xeon).", "r²SCAN relaxation (18 atoms, 40 k-points, 14 steps): 84 s on 16 vCPUs (Intel Xeon).", "r²SCAN single point with band energies, 3 runs (18 atoms, 40 k-points): from 8 s (bands at 30 k-points) to 15 s (bands at 45 k-points) on 16 vCPUs (Intel Xeon), summing to 37 s.", "r²SCAN+SOC single point with band energies, 2 runs (18 atoms, 32 k-points): 21 s (bands at 14 k-points) and 23 s (with a search for the band edges over many further k-points) on 16 vCPUs (Intel Xeon).", "Together these used 56 vCPU-minutes."]}}